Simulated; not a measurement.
{"formula": "Cs2UW3O12", "space_group": "P2/m", "property": "orbital make-up of the electronic states", "method": {"name": "r²SCAN+U (U = 1 eV on uranium and 3 eV on W), with Löwdin's projections of the states", "program": "dft", "known_error": "We haven't tested it with a U on an f shell, and without a U another choice of orbitals often changes a share by 10 to 60% of itself, and typically moves a centre by 0.1 eV, or by 0.3 for an early metal's d and 0.7 for a metal's p."}, "notes": ["The DFT code projects the states on free atoms' orbitals, made orthogonal by Löwdin's method, and our own script averages over energy, so counts and shares are approximate.", "A shell's centre is the mean energy of the middle 80% of its filled states, over all its element's atoms, and its marks are the means around their 10% and 90% points. Its count includes its share of the bonds, so a formally empty shell has one too.", "What a shell has below the lowest energy that is counted, as in the 2s bands of N, O and F, is left out, so its count can be short.", "Energies are from the Fermi level, and states are counted down to −12 eV, or −17 for Cs 5p. A shell may have gaps between its marks, so its centre is a mean and needn't be a level. Weight in a distant band can pull a mark far out, and the centre too.", "The U lowers the filled states of the shell that it acts on and raises the empty ones, so these figures depend on its size.", "In reality the 5f states of U are much changed by spin–orbit coupling and by correlation, which are left out, so their figures are only a rough guide.", "Densities of states are of both spins, and are converged to about 5%, except beside narrow peaks and in dips. Those at the Fermi level are averaged over about 0.1 eV, so beside a steep edge they take in its tail.", "The empty d shell of Cs isn't projected on, though those of Ca, Sr and Ba are. So the other atoms' figures take in part of that weight, and can read up to about a fifth higher than they would beside one of those three.", "The rest of the states lies in shells that aren't named, such as most elements' outer s, or in no orbital, as between the atoms. Most metals' empty p shells aren't projected on, so their neighbours' counts and shares take in part of that weight.", "The d shell of U is wide enough to take in part of the neighbours' states, so its weight in the filled states and at the Fermi level can be too high.", "These states are calculated without spin–orbit coupling, which would split Cs 5p and W 5d.", "The remaining notes are on the crystal's structure and ground state.", "The ground state's moments on uranium are the spins alone, without the orbital moments that spin–orbit coupling brings. The real moments on uranium, and their order, may be quite different, or they may vanish.", "The magnetic orders were compared without spin–orbit coupling, which is strong on W, and can change which is lowest.", "r²SCAN+U can choose the wrong magnetic order, or give one to a crystal that really has none."], "caution": "The crystal's structure or ground state is in some doubt; see the notes after the results.", "values": {"filled_shells": {"Cs 5p": {"electrons_per_atom": 6.0, "centre_eV": -9.2, "lower_mark_eV": -9.4, "upper_mark_eV": -8.6}, "U 6d": {"electrons_per_atom": 1.6, "centre_eV": -5.77, "lower_mark_eV": -7.9, "upper_mark_eV": -3.9}, "U 5f": {"electrons_per_atom": 2.6, "centre_eV": -3.0, "lower_mark_eV": -5.7, "upper_mark_eV": -1.2}, "W 5d": {"electrons_per_atom": 3.0, "centre_eV": -6.68, "lower_mark_eV": -8.7, "upper_mark_eV": -3.6}, "O 2p": {"electrons_per_atom": 4.8, "centre_eV": -5.04, "lower_mark_eV": -7.7, "upper_mark_eV": -3.3}}, "states_at_the_fermi_level_per_eV_per_atom": 0.072, "mean_states_per_eV_per_atom_in_ranges_from_the_fermi_level": {"−1.5 to 0 eV": 0.037, "−0.3 to 0 eV": 0.08, "0 to 0.3 eV": 0.14, "0 to 1.5 eV": 0.48}, "shares_at_the_fermi_level_percent": {"W 5d": 52, "U 5f": 30, "O 2p": 14, "U 6d": 1, "the rest": 3}, "states_at_the_fermi_level_per_eV_per_atom_of_its_element": {"U 6d": 0.011, "U 5f": 0.4, "W 5d": 0.23, "O 2p": 0.015}}, "structure": {"cell": {"a": 7.586, "b": 7.351, "c": 10.604, "beta": 92.15}, "sites": [["Cs", "2m", 0.2342, 0, 0.3849], ["Cs", "2n", 0.2597, 0.5, 0.1226], ["U", "1a", 0, 0, 0], ["U", "1h", 0.5, 0.5, 0.5], ["W", "1d", 0.5, 0, 0], ["W", "1f", 0, 0.5, 0.5], ["W", "4o", 0.25, 0.2484, 0.751], ["O", "2m", 0.2292, 0, 0.6928], ["O", "2m", 0.2733, 0, 0.0701], ["O", "2n", 0.2294, 0.5, 0.4296], ["O", "2n", 0.256, 0.5, 0.7984], ["O", "4o", 0.0624, 0.2066, 0.8629], ["O", "4o", 0.0761, 0.3167, 0.6174], ["O", "4o", 0.418, 0.1878, 0.8753], ["O", "4o", 0.4307, 0.294, 0.6323]], "relaxed_in": "r²SCAN+U (U = 1 eV on uranium and 3 eV on W)", "starting_structure": "a calculated one from the Alexandria database"}, "ground_state": {"method": "r²SCAN+U", "program": "dft", "energy_above_hull_meV_per_atom": 19, "magnetic_order": "ferrimagnetic"}, "notes_on_the_results": {"notes": ["Within 1.5 eV of the Fermi level the density of states, per eV and atom and averaged over about 0.1 eV, is highest (0.94) at +1.35 eV. Unaveraged, it is under 0.002, as in a gap or a very light band, from about −0.92 to −0.42 eV.", "The remaining notes are on the crystal's structure and ground state.", "The crystal's relaxation began in space group R-3m with 18 atoms in the primitive cell, and didn't keep that symmetry.", "Against the structure on which the magnetic orders were first compared, the lowest one's relaxation shifts atoms by up to 0.08 Å.", "The electrons with a U may settle in several states, and this is the lowest that a search found in this cell. An order of f orbitals can distort a crystal far more here than it really does.", "The ground state's Fermi level lies about 0.4 eV above a gap of about 0.5 eV, with 1 electron between them for every 36 atoms.", "The crystal comes out as a metal with its U, which suits insulators: a U favours moments, and an order of charges or orbitals that would open a gap can be missed."]}, "run_times": {"this_property": ["r²SCAN+U single point with density of states (36 atoms, 100 k-points, 567-point k-mesh for the density of states, spin-polarised): 11 min on 16 vCPUs (Intel Xeon)."]}}